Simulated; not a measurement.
{"formula": "CuCo4GaS8", "space_group": "F-43m", "property": "large polarons", "method": {"name": "r²SCAN, by Fröhlich's model and Feynman's solution of it, from the band masses, the Born charges and the vibrations at Γ", "program": "dft", "known_error": "In our tests on six simple semiconductors and halides, the electrons' coupling lay within 20% of the value that follows from measurements in five (listed by Devreese, arXiv:cond-mat/0004497) and was half of it in CuCl (whose measured phonon we took from memory), and holes, edges of d or f bands and compounds of Pb, Bi or Po weren't tested."}, "notes": ["Masses are in electron masses, at the polar phonons' energy from each band edge, and α is the Fröhlich coupling. The model leaves out short-range forces, which can trap a carrier whatever its α.", "Here k is in the reciprocal vectors of the cell that is given.", "The remaining notes are on the crystal's structure and ground state.", "r²SCAN puts Cu's and Ag's filled d levels too high, so such a compound's gap is typically 0.6 to 1.1 eV too narrow, and can close."], "caution": "Some of these results are doubtful; see the notes after them.", "values": {"electron_frohlich_coupling": 0.064, "electron_polaron_binding_meV": 2.2, "electron_polaron_mass_m_e": 0.94, "hole_frohlich_coupling": 0.162, "hole_polaron_binding_meV": 5.6, "hole_polaron_mass_m_e": 4.7, "mean_longitudinal_polar_phonon_meV": 35}, "structure": {"cell": {"a": 9.534}, "sites": [["Cu", "4a", 0, 0, 0], ["Co", "16e", 0.6277, 0.6277, 0.6277], ["Ga", "4c", 0.25, 0.25, 0.25], ["S", "16e", 0.3886, 0.3886, 0.3886], ["S", "16e", 0.8615, 0.8615, 0.8615]], "relaxed_in": "r²SCAN", "starting_structure": "a guess, made by putting other elements into another crystal's structure, and relaxing or resizing it with learned potentials"}, "ground_state": {"method": "r²SCAN", "program": "dft", "energy_above_hull_meV_per_atom": 0, "magnetic_order": "none"}, "notes_on_the_results": {"notes": ["ε∞ is 14.01 and ε₀ is 14.6, and 1/ε∞ − 1/ε₀, as a mean over directions, is 0.00302. The longitudinal polar modes that screen most lie between 19 and 50 meV.", "Electrons, at a point near k = (0.99, 0.1, 0.1): the conductivity mass is 0.93, and α uses ⟨√m⟩² = 1.1. Summed over the polar modes, α is 0.06, and with a mean phonon of 35 meV the length √(ħ/2mω) is 10.1 Å. The polaron is bound by 2.2 meV, and its mass is 0.94. With the band's anisotropy, the coupling adds to the polaron's mass, to first order, as α = 0.07 would in a round band. By direction and band, the masses run from about 0.59 to 2.2 or more, so one mass stands for them only roughly.", "Holes, at a point near k = (0.25, 0.25, 0): the conductivity mass is 4.6, and α uses ⟨√m⟩² = 7.0. Summed over the polar modes, α is 0.16, and with a mean phonon of 35 meV the length √(ħ/2mω) is 4.0 Å. The polaron is bound by 5.6 meV, and its mass is 4.7. By direction and band, the masses run from about 2.3 to 22 or more, so one mass stands for them only roughly. So heavy a carrier, with so short a length, may really be a small polaron, which this model doesn't describe.", "Each band within 0.12 eV of an edge is calculated out to 0.4 Å⁻¹ from it, and interpolated smoothly between the calculated directions. The conductivity mass is from the carriers' mean squared speed in those bands, by Boltzmann's weights. Their kT is set to two fifths of the phonons' energy, so that a parabolic band's current would be carried at that energy.", "For the coupling and the range of masses, a band is taken as a parabola in each direction, which understates α and the polaron's mass where it flattens further out. Where it doesn't reach the phonons' energy, the parabola is fitted where it comes nearest to that, and is rough. In the coupling, a split-off band counts by its Boltzmann factor at 300 K, or is left out if it's over 0.04 eV away and flat in some direction. A polaron's mass is the conductivity mass times the factor that Feynman's whole solution gives for the ellipsoid that best fits its band.", "With so narrow a calculated gap, ε∞ and a light band's mass can be far off, and the polarons' values with them."]}, "run_times": {"this_property": ["r²SCAN DFPT Γ-point phonons, permittivity and Born charges with their ground state (14 atoms, 5×5×5 k-mesh, further k-points of its own for the field's response): 1.7 min on 16 vCPUs (Intel Xeon).", "r²SCAN single point with band energies, 2 runs (14 atoms, 5×5×5 k-mesh): 10 s (bands at 98 k-points) and 12 s (bands at 197 k-points) on 16 vCPUs (AMD EPYC).", "r²SCAN single point with band energies (14 atoms, 5×5×5 k-mesh, bands at 1 k-point): 10 s on 4 vCPUs (AMD EPYC).", "r²SCAN single point with band energies (14 atoms, 5×5×5 k-mesh, bands at 169 k-points): 34 s on 4 vCPUs (Intel Xeon).", "Together these used 35 vCPU-minutes."]}}